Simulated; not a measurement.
{"formula": "Zr2Rh", "space_group": "I4/mcm", "property": "plasma frequency and Fermi velocity", "method": {"name": "r²SCAN", "program": "The DFT code and BoltzTraP2 26.3.1", "known_error": "In our tests on 28 metals, its plasma frequencies missed the measured ones by 13% in the median and were mostly too high, most of all in the magnets Fe and FeSn, at 1.7 and 2.6 times the measured."}, "notes": ["BoltzTraP2 interpolated the bands from 405 irreducible k-points. The sums over the Fermi surface are at 300 K, without spin–orbit coupling. The plasma frequency is Drude's, unscreened. All electrons are taken to have one mean free path λ, which isn't calculated. Correlations that make electrons heavier are left out.", "The remaining notes are on the crystal's structure and ground state.", "A real form can lie above another if it is made at high pressure or temperature. DFT can also misrank two forms, as r²SCAN puts rutile above anatase, and hcp Co above bcc."], "values": {"plasma_frequency_eV": 3.59, "rms_fermi_velocity_1e5_m_per_s": 2.64, "resistivity_times_mean_free_path_1e-16_ohm_m2": 11.1, "lowest_plasma_frequency_eV": 3.56, "highest_plasma_frequency_eV": 3.66, "resistivity_times_mean_free_path_along_best_axis_1e-16_ohm_m2": 10.5, "resistivity_times_mean_free_path_along_worst_axis_1e-16_ohm_m2": 12.4}, "structure": {"cell": {"a": 6.487, "c": 5.668}, "sites": [["Zr", "8h", 0.1675, 0.6675, 0], ["Rh", "4a", 0, 0, 0.25]], "relaxed_in": "r²SCAN", "starting_structure": "a calculated one from the Materials Project"}, "ground_state": {"method": "r²SCAN", "program": "dft", "energy_above_hull_meV_per_atom": 7, "magnetic_order": "none"}, "notes_on_the_results": {"notes": ["The plasma frequency is 3.56 eV in the ab plane and 3.66 along c, with a root mean square of 3.59.", "The resistivity times λ is 10.5 × 10⁻¹⁶ Ω m² in the ab plane and 12.4 along c, with a harmonic mean of 11.1.", "The remaining notes are on the crystal's structure and ground state.", "The crystal lies 7 meV per atom above another structure of this formula, one built by analogy with a form of Ti₂Rh, in space group I4/mmm."]}, "run_times": {"this_property": ["r²SCAN single point with band energies, 2 runs (6 atoms, 360 k-points): 5 s (bands at 66 k-points) and 8 s (bands at 163 k-points) on 4 vCPUs (AMD EPYC).", "r²SCAN single point with band energies, 3 runs (6 atoms, 360 k-points): from 8 s to 11 s (both of those: bands at 320 k-points) on 16 vCPUs (AMD EPYC), summing to 29 s.", "BoltzTraP2, band interpolation and Boltzmann transport, 3 runs (6 atoms, 6 bands): from 4 s (66 irreducible k-points) to 4 s (405 irreducible k-points) on 4 vCPUs (Intel Xeon), summing to 12 s.", "Together these used 9.4 vCPU-minutes."]}}